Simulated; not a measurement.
{"formula": "HgCdSeS", "space_group": "R3m", "property": "electric field gradients and quadrupole couplings", "method": {"name": "r²SCAN+rVV10", "program": "dft", "known_error": "These runs use's own PAW data, which differ from the ground state's."}, "notes": ["The gradients are for atoms at rest. Vzz is the tensor's principal value of largest size. A coupling is the size of eQVzz/h, for the isotope's tabulated quadrupole moment Q (Stone, IAEA, INDC(NDS)-0833, 2021).", "Spin–orbit coupling is left out, which can move the gradients at and beside Hg. In our tests it moved some heavy elements' by next to nothing, and Bi's in Bi₂Se₃ by over half.", "We haven't compared a gradient at Hg with measurement, so the known error doesn't cover it.", "The remaining notes are on the crystal's structure and ground state.", "The ground state's two gaps alone don't show whether spin–orbit coupling has inverted the bands."], "caution": "The crystal's structure or ground state is in some doubt; see the notes after the results.", "structure": {"cell": {"a": 4.239, "c": 20.782}, "sites": [["Hg", "3a", 0, 0, 0], ["Cd", "3a", 0, 0, 0.4917], ["Se", "3a", 0, 0, 0.6192], ["S", "3a", 0, 0, 0.1227]], "relaxed_in": "r²SCAN+rVV10", "starting_structure": "a calculated one from the Alexandria database"}, "values": {"sites": {"Hg": {"Vzz_1e21_V_per_m2": -3.16, "asymmetry": 0.0, "Vzz_axis": "along c (towards a neighbouring S)", "isotope": "201Hg", "quadrupole_coupling_size_MHz": 29.6, "highest_NQR_line_MHz": 14.8}, "Cd": {"Vzz_1e21_V_per_m2": 1.82, "asymmetry": 0.0}, "Se": {"Vzz_1e21_V_per_m2": -2.54, "asymmetry": 0.0}, "S": {"Vzz_1e21_V_per_m2": 1.57, "asymmetry": 0.0, "isotope": "33S", "quadrupole_coupling_size_MHz": 2.64, "highest_NQR_line_MHz": 1.32}}}, "ground_state": {"method": "r²SCAN+rVV10", "program": "dft", "energy_above_hull_meV_per_atom": 37, "magnetic_order": "none"}, "notes_on_the_results": {"notes": ["The remaining notes are on the crystal's structure and ground state.", "In r²SCAN+rVV10, a gap as narrow as this crystal's is often half the real one, or less."]}, "run_times": {"this_property": ["r²SCAN+rVV10 single point with electric field gradients (4 atoms, 392 k-points): 19 s on 4 vCPUs (Intel Xeon)."]}}